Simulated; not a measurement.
{"formula": "(NH4)2HPO4", "space_group": "P2_1/c", "property": "refractive index and optical absorption", "method": {"name": "r²SCAN+rVV10 by independent particles, moved to HSE06's gap, without excitons, local fields, phonons or spin–orbit coupling", "program": "dft", "known_error": "In our tests on three crystals of molecules or rare-gas atoms the refractive index was 6 to 9% too high, partly because their relaxed cells are denser than the measured ones."}, "notes": ["The onsets rest on HSE06's gap, which is too narrow in such crystals, and leave out excitons, which lower a real edge and so take back much of that error, or reverse it. In our two tests, that gap lay 0.3 and 0.4 eV above the measured edge of absorption.", "The remaining notes are on the crystal's structure and ground state.", "In a crystal of molecules, the gap in r²SCAN+rVV10 was typically 35 to 45% narrower than by G₀W₀ in our tests."], "values": {"refractive_index_at_long_wavelengths": 1.52, "electronic_permittivity": 2.31, "refractive_index_at_589_nm": 1.53, "refractive_index_at_589_nm_by_polarisation": {"at 38° from c": 1.52, "at 18° from a": 1.53, "along b": 1.54}, "birefringence_at_long_wavelengths": 0.02, "birefringence_at_589_nm": 0.02, "abbe_number": 82, "onset_of_direct_absorption_at_1_per_μm_eV": 7.83, "onset_above_band_gap_eV": 0.98, "onset_of_direct_absorption_at_10_per_μm_eV": 8.6, "direct_absorption_at_589_nm_per_μm": 0, "efficiency_of_an_ideal_solar_cell_0.5_μm_thick_by_direct_absorption_percent": 0.0}, "measured": ["Measured: refractive index 1.53 (monoclinic, at 589 nm, anisotropic crystal).", "Measured: refractive index 1.53 (monoclinic, at 589 nm).", "Measured: refractive index 1.52 (monoclinic, at 589 nm, 298 K)."], "structure": {"cell": {"a": 10.642, "b": 6.634, "c": 7.791, "beta": 110.05}, "sites": [["N", "4e", 0.0477, 0.1056, 0.2134], ["N", "4e", 0.3768, 0.109, 0.1518], ["H", "4e", 0.0021, 0.1045, 0.3108], ["H", "4e", 0.0246, 0.6553, 0.4066], ["H", "4e", 0.085, -0.0342, 0.1972], ["H", "4e", 0.1236, 0.2133, 0.2483], ["H", "4e", 0.3259, 0.6308, 0.95], ["H", "4e", 0.3216, 0.0999, 0.0128], ["H", "4e", 0.3326, 0.2148, 0.2099], ["H", "4e", 0.3786, -0.0302, 0.2125], ["H", "4e", 0.4735, 0.1549, 0.1665], ["P", "4e", 0.2526, 0.6019, 0.1844], ["O", "4e", 0.1245, 0.7252, 0.1048], ["O", "4e", 0.2324, 0.0904, 0.7795], ["O", "4e", 0.3011, 0.5233, 0.0245], ["O", "4e", 0.3658, 0.7313, 0.3137]], "relaxed_in": "r²SCAN+rVV10", "starting_structure": "a measured one from the Crystallography Open Database"}, "ground_state": {"method": "r²SCAN+rVV10", "program": "dft", "energy_above_hull_meV_per_atom": 0, "magnetic_order": "none"}, "notes_on_the_results": {"notes": ["Every transition is moved up by 1.31 eV, which makes the least direct gap 6.85 eV, as in HSE06. That is also its band gap.", "The transition across r²SCAN+rVV10's least direct gap, at Γ, is forbidden or nearly so: its Kane energy 2|p|²/m is under 0.01 eV. The first transition at that point whose mean Kane energy is 1 eV or more lies 1.38 eV higher.", "Direct absorption that is under 1 per μm, but can still matter in a thick piece, begins at the least direct gap of 6.85 eV.", "Some polarisation reaches 1 per μm at 7.70 eV, and at 7.93 eV all of them do, a spread of 0.23 eV. The first polarisation lies nearly perpendicular to the bc plane and the last at 4° from c, 88° apart.", "Up to 14 eV, the mean ε₂, smoothed by 0.1 eV, has peaks of 2.2 at 11.4 eV and 2.2 at 12.6 eV.", "The remaining notes are on the crystal's structure and ground state.", "Its volume ends 5% smaller than in the measured structure from which it began. The calculation leaves out thermal and zero-point expansion."]}, "run_times": {"this_property": ["HSE06 single point with band energies (64 atoms, 12 k-points, bands at 6 k-points): 23 s on 16 vCPUs (AMD EPYC).", "r²SCAN+rVV10 single point with independent-particle optics (64 atoms, 36 k-points, 18-point k-mesh for the optics, 241 bands, k·p interpolation between the k-points): 34 s on 16 vCPUs (AMD EPYC).", "r²SCAN+rVV10 single point with independent-particle optics (64 atoms, 36 k-points, 1 k-point for the optics, 103 empty bands): 23 s on 16 vCPUs (AMD EPYC).", "Together these used 21 vCPU-minutes."]}}